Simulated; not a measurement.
{"formula": "Ba9Ge4O", "space_group": "I4/m", "property": "dielectric response", "method": {"name": "r²SCAN perturbation theory, at 0 K", "program": "dft", "known_error": "In our tests against measurements, in r²SCAN, electronic permittivities of main-group and closed-shell compounds were typically 4% too high (65 crystals), and static ones over 40 were from 6 to 130% too high, the largest worst (8, mostly measured at room temperature)."}, "notes": ["In our tests on crystals that have gaps under 1.5 eV and no Pb or Bi, the electronic permittivity was up to 40% off.", "The indices and the reflectance, at normal incidence, hold well below the gap and above the vibrations, and the polarisability is by Clausius and Mossotti's relation. A single permittivity is a mean over directions, and the single index and the reflectance follow from the mean electronic permittivity. The principal indices are listed lowest first, and the birefringence is their spread.", "Tensors have x along a and y in the plane of a and b, and a Born tensor is that of the atom at its site's listed position, with a row for each direction of the field. An element's sites are numbered in the structure's order.", "The listed frequencies are harmonic, at Γ and transverse, with each degenerate set given once. Stability away from Γ wasn't calculated."], "caution": "Some of these results are doubtful; see the notes after them.", "structure": {"cell": {"a": 13.491, "c": 5.591}, "sites": [["Ba", "2a", 0, 0, 0], ["Ba", "8h", 0.1204, 0.3543, 0], ["Ba", "8h", 0.3289, 0.607, 0], ["Ge", "8h", 0.0993, 0.7559, 0], ["O", "2b", 0, 0, 0.5]], "relaxed_in": "r²SCAN", "starting_structure": "a calculated one, made by putting other elements into a structure from the Materials Project or the Crystallography Open Database and relaxing it with the learned potential PET-OMat"}, "values": {"static_permittivity": 40.8, "electronic_permittivity": 18.0, "ionic_permittivity": 22.8, "refractive_index": 4.24, "principal_refractive_indices": [4.183, 4.183, 4.36], "birefringence": 0.177, "reflectance_below_the_gap": 0.383, "electronic_polarisability_Å3_per_formula_unit": 103, "static_permittivity_tensor": [[39.1, 0, 0], [0, 39.1, 0], [0, 0, 44.0]], "electronic_permittivity_tensor": [[17.5, 0, 0], [0, 17.5, 0], [0, 0, 19.0]], "born_charges_e": [{"site": "Ba1", "mean": 2.77, "tensor": [[3.19, 0.05, 0], [-0.05, 3.19, 0], [0, 0, 1.93]]}, {"site": "Ba2", "mean": 1.82, "tensor": [[1.72, -0.4, 0], [-0.03, 2.13, 0], [0, 0, 1.6]]}, {"site": "Ba3", "mean": 2.66, "tensor": [[2.3, -0.14, 0], [-0.5, 2.15, 0], [0, 0, 3.53]]}, {"site": "Ge", "mean": -4.2, "tensor": [[-4.34, -0.18, 0], [-0.25, -3.49, 0], [0, 0, -4.76]]}, {"site": "O", "mean": -3.89, "tensor": [[-4.13, -0.16, 0], [0.16, -4.13, 0], [0, 0, -3.41]]}], "infrared_active_frequencies_cm-1": [43, 61, 63, 71, 93, 100, 108, 112, 117, 172, 224], "permittivity_that_each_adds": [2.88, 1.12, 4.24, 5.33, 0.07, 0.35, 2.15, 3.06, 1.66, 0.69, 1.21], "other_optical_frequencies_cm-1": [32, 33, 44, 53, 54, 55, 66, 71, 77, 85, 101, 104, 108, 114, 114, 120, 122, 130], "highest_polar_longitudinal_frequency_cm-1": 238}, "ground_state": {"method": "r²SCAN", "program": "dft", "energy_above_hull_meV_per_atom": 31, "magnetic_order": "none"}, "notes_on_the_results": {"notes": ["The k-mesh may be coarse for the vibrations. It wasn't refined further, since a small error in their forces would change the static permittivity by under 4%.", "The least direct gap is only 0.45 eV in r²SCAN, whose gaps are usually too narrow, so the electronic permittivity and the figures that grow with it may be too large. In our tests r²SCAN's ε∞ was 7% above measurement in GaAs, but 29% in Cu₂O, whose band edge has d states.", "Of the 22.8 that the ions add to the mean permittivity, 5.33 comes from the vibration at 71 cm⁻¹ (kinetic energy 71% Ba and 29% Ge), 4.24 from that at 63 cm⁻¹ (85% Ba and 15% Ge) and 3.06 from that at 112 cm⁻¹ (61% Ge and 38% Ba). The lowest vibration that adds 0.1 or more is at 43 cm⁻¹ (95% Ba), and adds 2.88. The polar vibrations' mean frequency, weighted by what each adds and taken over inverse squares, is 70 cm⁻¹.", "The lowest optical vibration's kinetic energy is 82% Ba and 18% Ge, and the highest one's 95% O.", "The structure's symmetry forbids piezoelectricity.", "The remaining notes are on the crystal's structure and ground state.", "In r²SCAN, a gap as narrow as this crystal's is often half the real one, or less."]}, "run_times": {"this_property": ["r²SCAN DFPT Γ-point phonons, permittivity and Born charges with their ground state (14 atoms, 81 k-points, further k-points of its own for the field's response): 2.2 min on 16 vCPUs (AMD EPYC)."]}}